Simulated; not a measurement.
{"material": "amorphous La₀.₈Si₀.₂O₀.₉₇N₀.₄₂ on monolayer MoS₂", "family": "amorphous insulators on monolayer channels", "design": {"channel": "MoS2", "host": "La", "guest": "Si", "share": 0.2, "nitrogen": 0.3}, "what": "one periodic stack of amorphous La₀.₈Si₀.₂O₀.₉₇N₀.₄₂ and monolayer MoS₂, with two interfaces", "formula": "La36Mo12H8N20O46S24Si9", "method": "A stack is periodic, with one perfect trigonal prismatic sheet of 12 formula units between the two faces of a film of the insulator. The film was melted and quenched alone by the learned potential PET-MAD, with every mass set to 25 u, and four hydrogens on each face, which extra anions balance (two H₂O in an oxide). Restraints kept it within 21 Å, the anions apart, and each hydrogen on an anion near its face. That potential, with D3's dispersion, laid the sheet on the film and set the stack's height. Then r²SCAN+rVV10 relaxed its atoms for up to about eight steps at Γ, and r²SCAN at one other k-point lined up the sheet and the film's middle by the potentials at their atoms. The insulator's edges are medians over 6 cells of the glass alone, which PET-MAD quenched and r²SCAN relaxed. They are from PBE0 with 1/ε∞ of exact exchange, in one snapshot of PET-MAD's zero-point and 300 K vibrations. The sheet is cut from the 2H crystal, as r²SCAN+rVV10 relaxes that. Its edges are the free sheet's in HSE06, each moved as spin–orbit coupling moves r²SCAN's. The code is our DFT code, but for the crystal, the spin–orbit shifts and the glass's ε∞, which are VASP's.", "check_against_measurements": {"summary": "This method failed its check, against 20 barriers for holes by photoemission on MoS₂ and WS₂ of one or more layers. A change of insulator was 1.31 eV off (root mean square), where 0.5 was allowed and predicting no change gives 1.28. The values were 1.0 eV off, and the worst, one each of TiO₂ and ZnO, 2.5 eV. Three changes of channel on silica were 0.95 eV off, against 0.57. Six conduction edges by internal photoemission were from 0.4 eV too low to 1.4 eV too high. These figures are from before hydrogen was tethered to the anions in the melt. The channel's gap, which the barrier for electrons subtracts, is unchecked, as are the density, the permittivity and the bonds.", "properties": {}}, "caveats": ["The barriers rest on the dipoles of the film's faces, which the potential and the assumed amount of hydrogen set, and the standard errors leave that out. The potential feels no long-range field, and nothing keeps a film unpolarised. So a stack's barriers are for the film's middle, between faces whose own can differ by 2 eV. An insulator that is grown on a sheet may meet it quite differently, and its screening of the sheet's gap isn't included.", "A stack has a gap if r²SCAN gives it over 0.3 eV at its one k-point. The others are averaged in, and the mean is unsound if they are the majority.", "By our own rule, a cell is partly crystallised if its cations' strongest Bragg peak is over half a perfect crystal's. Glassy ones have 0.15 to 0.4 of it, and some lie between.", "The hybrid's gaps of these glasses can miss those of real films by about 2 eV either way. Silica's is 9.9 eV against a measured 8.9 (Afanas'ev and Stesmans, 2000).", "The quick quench leaves defects in some films, such as molecules of water, or silicon with under four anions."], "this_stack": {"electron_barrier_ev": null, "hole_barrier_ev": null, "r2scan_gap_at_one_k_point_ev": 0.02}, "mean_of_all_stacks": {"electron_barrier_ev": null, "hole_barrier_ev": null, "percent_with_a_gap": 6.667}, "partly_crystallised": false, "strongest_bragg_peak_of_the_cations": 0.403, "closest_pair_across_without_hydrogen": {"atoms": "S–O", "angstrom": 2.97}, "hydrogens_on_no_anion": 0, "oxygens_with_two_or_more_hydrogens": 0, "silicons_with_under_four_anions": 0, "quench_ps": 15.6, "structure_from_learned_potential": {"lattice_angstrom": [[11.0, 0.0, 0.0], [-5.5, 9.526, 0.0], [0.0, 0.0, 25.228]], "sites_fractional": [["Mo", 0.1858, 0.6628, 0.0587], ["S", 0.8483, 0.3271, 0.9981], ["S", 0.8539, 0.3326, 0.123], ["Mo", 0.3501, 0.9976, 0.0612], ["S", 0.0172, 0.6627, 0.9972], ["S", 0.0183, 0.6623, 0.1189], ["Mo", 0.1862, 0.1632, 0.0594], ["S", 0.8509, 0.8287, 0.9981], ["S", 0.852, 0.8294, 0.1218], ["Mo", 0.3529, 0.4974, 0.0594], ["S", 0.0185, 0.1632, 0.9982], ["S", 0.0199, 0.1651, 0.1191], ["Mo", 0.5174, 0.8283, 0.0614], ["S", 0.1853, 0.4963, 0.9973], ["S", 0.1855, 0.4962, 0.1201], ["Mo", 0.5174, 0.3305, 0.0609], ["S", 0.186, 0.9973, 0.998], ["S", 0.1824, 0.9971, 0.1223], ["Mo", 0.6837, 0.6628, 0.06], ["S", 0.353, 0.3301, 0.9982], ["S", 0.3501, 0.3305, 0.1217], ["Mo", 0.8513, 0.9952, 0.0598], ["S", 0.5191, 0.6656, 0.9981], ["S", 0.518, 0.6617, 0.1219], ["Mo", 0.6847, 0.1646, 0.0623], ["S", 0.3535, 0.8335, 0.9994], ["S", 0.35, 0.8294, 0.1221], ["Mo", 0.8499, 0.4943, 0.0595], ["S", 0.5188, 0.1637, 0.0002], ["S", 0.5161, 0.1648, 0.1232], ["Mo", 0.0188, 0.8312, 0.0594], ["S", 0.6832, 0.4951, 0.9987], ["S", 0.6853, 0.4972, 0.122], ["Mo", 0.0174, 0.3309, 0.0593], ["S", 0.6827, 0.9977, 0.0015], ["S", 0.6861, 0.996, 0.1228], ["La", 0.1301, 0.7423, 0.5881], ["O", 0.5964, 0.0856, 0.2403], ["O", 0.6867, 0.0804, 0.8113], ["N", 0.4171, 0.7836, 0.3997], ["O", 0.613, 0.8413, 0.5377], ["O", 0.4707, 0.5434, 0.7426], ["O", 0.5249, 0.2342, 0.6156], ["O", 0.1813, 0.3238, 0.3732], ["La", 0.9381, 0.1696, 0.4012], ["O", 0.9172, 0.7103, 0.7289], ["La", 0.4497, 0.1899, 0.2636], ["N", 0.8688, 0.9524, 0.6574], ["Si", 0.2779, 0.7315, 0.8236], ["O", 0.7095, 0.0671, 0.4423], ["N", 0.8076, 0.0506, 0.3073], ["La", 0.4817, 0.89, 0.3132], ["Si", 0.0872, 0.2269, 0.514], ["N", 0.5151, 0.117, 0.7382], ["La", 0.306, 0.1869, 0.3947], ["La", 0.6045, 0.344, 0.8656], ["La", 0.1644, 0.6436, 0.2248], ["N", 0.939, 0.2087, 0.7127], ["La", 0.9515, 0.0463, 0.2324], ["O", 0.0796, 0.7395, 0.4972], ["O", 0.7757, 0.4524, 0.6817], ["La", 0.1069, 0.9776, 0.6826], ["N", 0.3622, 0.7138, 0.8781], ["O", 0.0559, 0.521, 0.3015], ["O", 0.1255, 0.9679, 0.5827], ["O", 0.7455, 0.6127, 0.494], ["N", 0.7966, 0.4527, 0.8125], ["La", 0.2714, 0.5234, 0.4333], ["O", 0.0506, 0.2865, 0.8208], ["O", 0.2952, 0.2116, 0.6894], ["O", 0.2039, 0.5846, 0.7879], ["La", 0.232, 0.3228, 0.7483], ["O", 0.5806, 0.535, 0.6347], ["O", 0.2742, 0.8438, 0.2675], ["La", 0.6271, 0.216, 0.4115], ["N", 0.0529, 0.5714, 0.6828], ["N", 0.6527, 0.9603, 0.7129], ["Si", 0.5875, 0.4964, 0.4722], ["N", 0.434, 0.9487, 0.5476], ["La", 0.552, 0.961, 0.8867], ["N", 0.914, 0.6347, 0.3608], ["O", 0.1092, 0.5884, 0.4056], ["O", 0.5015, 0.4015, 0.5239], ["O", 0.1861, 0.1833, 0.4786], ["O", 0.4556, 0.0943, 0.8741], ["La", 0.5013, 0.0286, 0.6486], ["La", 0.6939, 0.73, 0.7024], ["La", 0.6738, 0.5426, 0.3263], ["Si", 0.9197, 0.6107, 0.6801], ["La", 0.9458, 0.7827, 0.434], ["O", 0.5027, 0.5728, 0.451], ["La", 0.5215, 0.6251, 0.8282], ["Si", 0.8103, 0.065, 0.6787], ["O", 0.4047, 0.1168, 0.4607], ["N", 0.7397, 0.7784, 0.7917], ["Si", 0.7889, 0.8947, 0.3307], ["O", 0.1036, 0.0494, 0.7725], ["Si", 0.5722, 0.0072, 0.7624], ["O", 0.1645, 0.1085, 0.2745], ["O", 0.1618, 0.9374, 0.3964], ["La", 0.945, 0.4786, 0.4817], ["La", 0.5388, 0.3403, 0.7136], ["O", 0.4203, 0.7423, 0.6156], ["N", 0.4254, 0.8592, 0.7894], ["O", 0.7685, 0.1317, 0.6257], ["O", 0.6606, 0.5702, 0.8741], ["N", 0.7971, 0.9763, 0.8907], ["O", 0.1644, 0.7858, 0.8299], ["La", 0.9433, 0.4043, 0.7671], ["O", 0.9345, 0.0818, 0.5254], ["N", 0.0509, 0.339, 0.4799], ["O", 0.7178, 0.3041, 0.5052], ["O", 0.1717, 0.2948, 0.57], ["La", 0.3126, 0.0406, 0.8022], ["La", 0.6208, 0.818, 0.4366], ["Si", 0.4502, 0.8037, 0.5538], ["La", 0.2941, 0.6875, 0.7032], ["O", 0.2597, 0.8776, 0.6675], ["O", 0.9947, 0.7114, 0.2327], ["O", 0.3344, 0.6683, 0.5185], ["La", 0.3883, 0.5032, 0.5943], ["O", 0.5944, 0.416, 0.4183], ["O", 0.6809, 0.382, 0.274], ["O", 0.421, 0.3011, 0.8029], ["La", 0.3019, 0.8675, 0.4504], ["La", 0.7178, 0.1068, 0.533], ["O", 0.43, 0.3623, 0.3144], ["N", 0.8663, 0.3498, 0.3736], ["O", 0.9592, 0.4868, 0.5718], ["La", 0.3442, 0.1456, 0.545], ["La", 0.8774, 0.0291, 0.7972], ["N", 0.4555, 0.0946, 0.3427], ["La", 0.2312, 0.3673, 0.2861], ["La", 0.7134, 0.4531, 0.5854], ["La", 0.8851, 0.6886, 0.8254], ["N", 0.3811, 0.6285, 0.2535], ["La", 0.877, 0.8697, 0.5745], ["La", 0.8265, 0.2788, 0.2775], ["O", 0.0232, 0.2781, 0.2386], ["N", 0.9102, 0.6986, 0.6242], ["O", 0.2419, 0.4636, 0.6675], ["La", 0.0167, 0.3581, 0.631], ["La", 0.0956, 0.8667, 0.3071], ["O", 0.6257, 0.7615, 0.3335], ["O", 0.8668, 0.8417, 0.2873], ["N", 0.855, 0.9153, 0.3935], ["Si", 0.9839, 0.525, 0.3595], ["H", 0.4622, 0.6488, 0.2789], ["H", 0.9033, 0.6711, 0.2169], ["H", 0.5992, 0.0544, 0.2048], ["H", 0.4261, 0.6377, 0.2171], ["H", 0.0842, 0.3251, 0.8555], ["H", 0.7882, 0.8864, 0.9058], ["H", 0.3039, 0.6557, 0.9093], ["H", 0.859, 0.0513, 0.9175]]}, "structure_after_r2scan": {"lattice_angstrom": [[11.0, 0.0, 0.0], [-5.5, 9.526, 0.0], [0.0, 0.0, 25.228]], "sites_fractional": [["Mo", 0.2476, 0.7082, 0.0587], ["S", 0.9123, 0.3743, 0.9988], ["S", 0.9155, 0.3794, 0.1237], ["Mo", 0.413, 0.0437, 0.0608], ["S", 0.0803, 0.7085, 0.9973], ["S", 0.0827, 0.7105, 0.1193], ["Mo", 0.2484, 0.2073, 0.0597], ["S", 0.9147, 0.8752, 0.9983], ["S", 0.914, 0.8729, 0.1209], ["Mo", 0.4173, 0.5432, 0.0597], ["S", 0.0802, 0.2079, 0.9983], ["S", 0.0826, 0.208, 0.1214], ["Mo", 0.5805, 0.8727, 0.0606], ["S", 0.2454, 0.5378, 0.9988], ["S", 0.2476, 0.5406, 0.1205], ["Mo", 0.5812, 0.377, 0.0601], ["S", 0.2495, 0.0432, 0.9976], ["S", 0.2478, 0.043, 0.1226], ["Mo", 0.7449, 0.7073, 0.0594], ["S", 0.4147, 0.3753, 0.9976], ["S", 0.4138, 0.3752, 0.1219], ["Mo", 0.9145, 0.0418, 0.0601], ["S", 0.5806, 0.7094, 0.9974], ["S", 0.5812, 0.7076, 0.1221], ["Mo", 0.7491, 0.2138, 0.0625], ["S", 0.4147, 0.8775, 0.9995], ["S", 0.4125, 0.8738, 0.1217], ["Mo", 0.9132, 0.541, 0.0599], ["S", 0.583, 0.21, 0.9992], ["S", 0.5788, 0.2114, 0.1227], ["Mo", 0.0844, 0.8786, 0.0594], ["S", 0.7477, 0.5417, 0.9978], ["S", 0.7474, 0.543, 0.1216], ["Mo", 0.0765, 0.3727, 0.0605], ["S", 0.7466, 0.0465, 0.0007], ["S", 0.747, 0.0416, 0.1226], ["La", 0.1229, 0.7293, 0.5892], ["O", 0.5723, 0.0656, 0.2352], ["O", 0.6974, 0.0933, 0.8103], ["N", 0.3871, 0.7602, 0.3977], ["O", 0.5774, 0.8251, 0.5351], ["O", 0.461, 0.5449, 0.741], ["O", 0.4984, 0.2236, 0.6205], ["O", 0.1551, 0.3067, 0.3711], ["La", 0.9125, 0.1499, 0.4008], ["O", 0.9136, 0.6995, 0.7283], ["La", 0.4234, 0.1673, 0.2606], ["N", 0.8553, 0.9404, 0.6564], ["Si", 0.2897, 0.736, 0.8276], ["O", 0.6841, 0.047, 0.4425], ["N", 0.7775, 0.0315, 0.3067], ["La", 0.4595, 0.8752, 0.3125], ["Si", 0.0709, 0.2153, 0.5123], ["N", 0.5281, 0.1313, 0.7408], ["La", 0.2758, 0.1649, 0.3921], ["La", 0.5905, 0.3504, 0.8669], ["La", 0.1414, 0.616, 0.2272], ["N", 0.9302, 0.1856, 0.7123], ["La", 0.9177, 0.0346, 0.2294], ["O", 0.0463, 0.7412, 0.5024], ["O", 0.7553, 0.4414, 0.6857], ["La", 0.0842, 0.9514, 0.6886], ["N", 0.372, 0.7305, 0.885], ["O", 0.042, 0.5059, 0.3057], ["O", 0.1182, 0.959, 0.5891], ["O", 0.7167, 0.6045, 0.4916], ["N", 0.7965, 0.4498, 0.8158], ["La", 0.2397, 0.5094, 0.4279], ["O", 0.0285, 0.2857, 0.8163], ["O", 0.2638, 0.1763, 0.7121], ["O", 0.2441, 0.5893, 0.7944], ["La", 0.2257, 0.3407, 0.7539], ["O", 0.5588, 0.5218, 0.6322], ["O", 0.2475, 0.8252, 0.2629], ["La", 0.6031, 0.2025, 0.4147], ["N", 0.0329, 0.5431, 0.686], ["N", 0.6383, 0.9521, 0.7134], ["Si", 0.557, 0.4822, 0.4736], ["N", 0.4098, 0.9463, 0.5507], ["La", 0.5558, 0.9739, 0.8878], ["N", 0.8816, 0.6155, 0.3515], ["O", 0.071, 0.5881, 0.4093], ["O", 0.4858, 0.3841, 0.5262], ["O", 0.1619, 0.1662, 0.4752], ["O", 0.4486, 0.101, 0.8768], ["La", 0.4831, 0.0172, 0.6504], ["La", 0.6849, 0.7135, 0.6982], ["La", 0.6408, 0.5207, 0.3223], ["Si", 0.9076, 0.5924, 0.681], ["La", 0.9176, 0.7553, 0.4286], ["O", 0.4581, 0.5512, 0.4619], ["La", 0.5226, 0.6338, 0.8272], ["Si", 0.7921, 0.0472, 0.6774], ["O", 0.376, 0.0963, 0.4571], ["N", 0.7354, 0.7714, 0.787], ["Si", 0.7618, 0.8751, 0.3287], ["O", 0.0635, 0.9761, 0.788], ["Si", 0.5732, 0.0115, 0.7639], ["O", 0.1311, 0.0894, 0.2682], ["O", 0.135, 0.9151, 0.3889], ["La", 0.9235, 0.4641, 0.4854], ["La", 0.5113, 0.3309, 0.7112], ["O", 0.3886, 0.7313, 0.6139], ["N", 0.4341, 0.875, 0.7967], ["O", 0.7535, 0.1228, 0.627], ["O", 0.6648, 0.5803, 0.8751], ["N", 0.7719, 0.9298, 0.8916], ["O", 0.1661, 0.777, 0.8288], ["La", 0.8604, 0.3409, 0.7613], ["O", 0.9213, 0.0705, 0.5282], ["N", 0.0249, 0.3216, 0.4791], ["O", 0.695, 0.2868, 0.5079], ["O", 0.1653, 0.2889, 0.566], ["La", 0.306, 0.038, 0.8018], ["La", 0.5938, 0.7974, 0.4359], ["Si", 0.4205, 0.7982, 0.5526], ["La", 0.2787, 0.6698, 0.7053], ["O", 0.2458, 0.8637, 0.6751], ["O", 0.9585, 0.6678, 0.2269], ["O", 0.2944, 0.6693, 0.517], ["La", 0.3783, 0.5034, 0.5863], ["O", 0.5606, 0.4056, 0.4182], ["O", 0.6536, 0.3686, 0.2657], ["O", 0.4124, 0.3153, 0.8082], ["La", 0.2701, 0.8466, 0.4486], ["La", 0.7063, 0.0905, 0.5332], ["O", 0.3982, 0.3357, 0.3112], ["N", 0.8408, 0.3364, 0.3749], ["O", 0.9467, 0.471, 0.574], ["La", 0.3281, 0.1305, 0.5441], ["La", 0.8726, 0.0149, 0.7983], ["N", 0.4515, 0.0871, 0.3387], ["La", 0.2022, 0.3441, 0.2841], ["La", 0.6932, 0.437, 0.5866], ["La", 0.8995, 0.7035, 0.8209], ["N", 0.3614, 0.6064, 0.2529], ["La", 0.8855, 0.8562, 0.5703], ["La", 0.7918, 0.259, 0.28], ["O", 0.9885, 0.2661, 0.2359], ["N", 0.8958, 0.6807, 0.6255], ["O", 0.2366, 0.4517, 0.665], ["La", 0.0105, 0.3435, 0.6296], ["La", 0.0587, 0.8413, 0.3006], ["O", 0.599, 0.7406, 0.3325], ["O", 0.8355, 0.8255, 0.2818], ["N", 0.8297, 0.894, 0.3913], ["Si", 0.9552, 0.5108, 0.3595], ["H", 0.4394, 0.6293, 0.2801], ["H", 0.8581, 0.6055, 0.2284], ["H", 0.5724, 0.0285, 0.2007], ["H", 0.413, 0.6251, 0.2174], ["H", 0.0624, 0.3463, 0.8468], ["H", 0.758, 0.8332, 0.9008], ["H", 0.3109, 0.6659, 0.9144], ["H", 0.8452, 0.995, 0.9182]]}, "definitions": "The barrier for holes is the channel's valence edge less the insulator's, and that for electrons is the insulator's conduction edge less the channel's. By our own rule, the glass's valence edge passes over one filled level for every 20 anions, which in oxides usually puts it 0.2 to 0.7 eV under the highest, and with nitrogen can put it further. Its conduction edge passes over up to as many empty levels that are spread over fewer than ten atoms.", "notes_on_the_results": {"why_null": "Most of this design's stacks have no gap, so charge can cross their interfaces and pin the line-up. The mean barriers are left null, as are those of each stack with no gap."}, "run_times": ["r²SCAN and HSE06 on the channel in our DFT code, 2 runs (3 to 12 atoms): 8 to 30 s each on 16 vCPUs (AMD EPYC, Intel Xeon).", "melt, quench and vibrations of the glass with PET-MAD, 6 runs (98 atoms): 1,778 to 2,466 s each on 4 vCPUs (AMD EPYC).", "r²SCAN relaxation of the glass in our DFT code, 6 runs (98 atoms): 191 to 949 s each on 16 vCPUs (AMD EPYC, Intel Xeon).", "levels of the glass in our DFT code, once with HSE06 and twice with dielectric-dependent PBE0, 6 runs (98 atoms): 305 to 619 s each on 16 vCPUs (AMD EPYC, Intel Xeon).", "melt and quench of the film with PET-MAD, 16 runs (119 atoms): 1,715 to 2,528 s each on 4 vCPUs (AMD EPYC).", "relaxation of the sheet on the film with PET-MAD and D3, 16 runs (155 atoms): 353 to 693 s each on 4 vCPUs (AMD EPYC).", "r²SCAN+rVV10 relaxation of the stack in our DFT code, 15 runs (155 atoms): 92 to 484 s each on 16 vCPUs (AMD EPYC, Intel Xeon).", "r²SCAN+rVV10 relaxation of the stack in our DFT code, with no result as it stopped with an error, 2 runs: 396 to 508 s each on 16 vCPUs (AMD EPYC)."]}